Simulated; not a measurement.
{"step": "Al(CH3)3* + WCl5* → Al(CH3)3Cl* + WCl4*", "face": "W(110)", "about": "Part of a network of reactions for the thermal atomic layer deposition of W on itself. The slab was cut from the crystal at rev-vdW-DF2's lattice (a = 3.172 Å), and is 6.7 Å thick, with its lowest 50% of atoms held. In rev-vdW-DF2's tests of this slab with Cl, CO and an adatom, a finer k-mesh than the energies' moved an energy of adsorption by up to 0.04 eV (2.1%), a wider cell (where the site was the same) by 0.010 eV (0.5%), and more held layers by 0.02 eV (0.8%), where the percentages are of those energies' mean size.", "method": "Plane-wave PAW DFT in our DFT code. rev-vdW-DF2 made the structures and vibrations, from starts that learned potentials proposed, and r²SCAN+rVV10, optB88-vdW and RPBE are single points on those structures. optB88-vdW is close kin to rev-vdW-DF2, so their agreement shows little, and RPBE has no dispersion, so it binds large fragments too weakly. A star marks what is adsorbed. Each fragment is alone in its cell on a clean face, where a film that grows is crowded and rough. Energies are electronic, with no zero-point energy unless they say so. The slab is W100, with its lowest 50 atoms held, in a cell of 1.78 nm² by 25 Å, with a dipole correction. Its k-mesh is 2×2 shifted for structures and 3×3 shifted for energies, which are extrapolated from a Gaussian smearing of 0.2 eV. Each energy had a search for lower electronic states. rev-vdW-DF2's also tested for a magnet, and the other methods have spin only where it found one. Wavenumbers are with the slab held still, so by the reduced mass the stretch of a bond to one of its atoms is too low, by up to about half where that atom is much the lighter. Reactants and products are each at their lowest found, and apart, from runs that aren't among those timed here. For a metal complex that any cycle doses, a whole silane, H2, O2, O3 and N2O, that is only among the forms in which it lands from the gas. Atoms count as bonded within 1.22 times the sum of their covalent radii plus 0.1 Å, and hollows of different stacking aren't told apart.", "search": "The learned potential PET-MAD began 36 scans and 80 guesses with the bonds half made, and refined the lowest, which it also tried at 24 other places. Another learned potential climbed from 32 copies of the lowest tops. DFT tried 1 of the lowest paths, and a lower one may exist. Moves between sites and conformers are taken to be faster than the step. One calculator jumped between all these structures, which is the likely cause of any warning on its trajectory's energy.", "known_errors": ["Against 15 barriers of small molecules on Ru, Rh, Ir and NiAl, derived from measurements (three are those of functionals that match molecular beams, one of them RPBE), the mean absolute error was 0.41 eV (46% of the mean size) in rev-vdW-DF2, 0.50 (55%) in r²SCAN+rVV10, 0.35 (39%) in optB88-vdW and 0.16 (18%) in RPBE. On average rev-vdW-DF2 put the 7 from the gas 0.56 eV (77%) too low, the 5 splittings on the surface 0.29 eV (31%) too low and the 3 recombinations 0.28 eV (22%) too high. In rev-vdW-DF2, 29 differences between them of over 0.2 eV (0.87 on average) were 58% off, and 86% had the right sign. So rev-vdW-DF2 missed our pass mark (0.2 eV and 25%, with differences under 50% off and 85% right in sign). RPBE met it. Trends between faces are barely tested. No measured case had a halogen, a precursor or a large ligand, or was on Mo or a silicide.", "In all 26 whole reactions that were checked against tabulated enthalpies (of metal halides, carbonyls and RuO₄), all four methods put the way from the gaseous precursor to the film too far uphill, by a mean 1.6 to 1.9 eV a molecule (47% to 57% of the mean size). Their spread doesn't show this error, and how it's shared among the steps is unknown.", "A random 162 steps were searched again on PET-MAD alone, about three times as hard and from another seed. In rev-vdW-DF2 its top was over 0.1 eV lower (about 14% of a typical barrier) in 24, and that much higher in 11. Only 10 of the lower ones were converged saddles that lead to the products, and those were at most 0.5 eV lower.", "As a test of the program alone, VASP made r²SCAN+rVV10 single points on the same structures for 1099 steps of smaller fragments without spin. Its barriers differed from our DFT code's by a mean 0.004 eV (0.6% of their mean size), and by at most 0.03."], "outcome": "On the lowest proposed path DFT couldn't converge this step's saddle, so the barrier is only an estimate, which may be too high or too low. The top is no stationary point: DFT relaxed it with its reacting coordinates held where PET-MAD's path was highest, and with springs on any other bond within the adsorbate that was about to part. ", "reaction_energy_eV": {"rev-vdW-DF2": -0.93, "r²SCAN+rVV10": -0.95, "optB88-vdW": -0.9, "RPBE": -0.83, "range": "0.12 eV, 13% of their mean size (0.05 eV without RPBE)", "signs": "agree"}, "in_rev-vdW-DF2": {"apart": {"Al(CH3)3*": "Al to 3 W; C to 1 W (×3)", "WCl5*": "W to 4 W; Cl to 1 W (×2); Cl to 2 W (×2)", "Al(CH3)3Cl*": "Al to 3 W; C to 2 W; H to 1 W; C to 1 W; Cl to 3 W", "WCl4*": "W to 4 W; Cl to 1 W (×3); Cl to 2 W"}, "at_the_top": {"bonds_to_the_slab_Å": {"Al1–W(s)": [2.68, 2.73, 2.75], "C6–W(s)": [2.31, 2.59], "H8–W(s)": [2.06], "C10–W(s)": [2.41], "W14–W(s)": [2.69, 2.71, 2.72, 3.27], "Cl15–W(s)": [2.54], "Cl17–W(s)": [2.56, 2.59, 2.7], "Cl18–W(s)": [2.51], "Cl19–W(s)": [2.56, 2.56]}, "own_bonds_Å": {"Al1–C2": 1.97, "Al1–C6": 2.42, "C6–H8": 1.16, "Al1–C10": 2.23, "W14–Cl15": 2.41, "W14–Cl16": 2.35, "W14–Cl17": 2.85, "W14–Cl18": 2.46, "W14–Cl19": 2.83}, "bader_charge_e": -1.83, "bader_charges_e": {"Al1": 1.77, "C2": -0.72, "C6": -0.52, "C10": -0.62, "W14": 1.03, "Cl15": -0.53, "Cl16": -0.55, "Cl17": -0.58, "Cl18": -0.54, "Cl19": -0.58}, "work_function_eV": {"clean": 5.04, "with_it": 4.9}, "d_band_centre_of_the_bonded_atoms_when_clean_eV": 0.01, "largest_move_of_a_slab_atom_Å": 0.16, "structure_Å": "Al1 0.00 0.00 2.15; C2 0.90 -0.25 3.88; H3 0.21 -0.54 4.69; H4 1.67 -1.03 3.79; H5 1.41 0.68 4.19; C6 -1.69 -1.72 2.09; H7 -1.68 -1.01 2.95; H8 -2.85 -1.81 2.05; H9 -1.41 -2.70 2.53; C10 -1.70 1.41 2.46; H11 -1.11 1.26 3.40; H12 -1.74 2.51 2.43; H13 -2.71 1.03 2.72; W14 3.72 5.12 2.10; Cl15 5.61 6.56 2.48; Cl16 2.92 5.37 4.29; Cl17 2.61 7.75 2.01; Cl18 5.35 3.34 2.60; Cl19 1.74 3.10 2.09; W(s) -0.56 -1.62 0.09; W(s) -1.44 1.07 0.10; W(s) 1.34 1.01 -0.04; W(s) -3.27 -1.55 0.05; W(s) 2.27 6.14 0.06; W(s) 3.13 3.53 -0.02; W(s) 5.06 6.21 0.03; W(s) 5.82 3.57 0.14; W(s) 1.26 8.78 0.06; W(s) 4.07 8.80 0.00; W(s) 0.36 3.65 0.00"}}, "notes": ["Whatever has over nine atoms other than H is in a wider cell than the rest. Each energy is taken against its own cell's clean slab."], "notes_on_the_results": {"doubts": ["Al(CH3)3Cl* is 1.35 eV higher in rev-vdW-DF2 in the lowest pose found with no bond past the usual limit."]}, "run_times": ["a search for a fragment's poses with the learned potential PET-MAD (113 atoms): 1,304 s on 16 vCPUs (Intel Xeon).", "a search for a step's saddles with the learned potential PET-MAD (119 atoms): 5,135 s on 16 vCPUs (Intel Xeon).", "rev-vdW-DF2 search for a saddle and its ends in our DFT code, with the learned potential PET-MAD choosing the steps (119 atoms): 13,090 s on 16 vCPUs (Intel Xeon).", "rev-vdW-DF2 relaxation of a slab in our DFT code (100 atoms): 89 s on 16 vCPUs (AMD EPYC).", "rev-vdW-DF2 single point on a slab in our DFT code, with a search for lower electronic states, 3 runs (100 to 119 atoms): 66 to 1,211 s each on 16 vCPUs (AMD EPYC, Intel Xeon).", "r²SCAN+rVV10 single point on a slab in our DFT code, with a search for lower electronic states, 2 runs (100 to 119 atoms): 385 to 422 s each on 16 vCPUs (AMD EPYC).", "optB88-vdW single point on a slab in our DFT code, with a search for lower electronic states, 2 runs (100 to 119 atoms): 130 to 142 s each on 16 vCPUs (AMD EPYC).", "RPBE single point on a slab in our DFT code, with a search for lower electronic states, 2 runs (100 to 119 atoms): 159 to 317 s each on 16 vCPUs (Intel Xeon).", "searches for saddles and their ends with a learned potential, and not DFT (119 atoms): 32 s on one shared H100.", "rev-vdW-DF2 force constants of an adsorbate by finite differences in our DFT code, 4 runs (119 atoms): 1,330 to 2,225 s each on 16 vCPUs (AMD EPYC, Intel Xeon)."]}